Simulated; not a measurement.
{"formula": "SrTiO3", "space_group": "Pm-3m", "property": "a dopant's or impurity's charge states, levels and formation energy", "of": {"defect": "Pt on Ti's site"}, "series": ["Guests on Ti's site in SrTiO3 (Pm-3m)", "Pt on Ti's site in different crystals"], "results": {"r²SCAN": {"method": {"name": "r²SCAN supercell at one k-point, searched from several starting structures in PBEsol, corrected for its size, and set against HSE06's band edges", "program": "VASP 6.6.1 for the supercells and the alignment of the band edges, and our DFT code for the host's permittivities, gap in HSE06 and competing phases, with our own scripts for the search, the relaxations and the size correction", "known_error": "As it's run here, against 33 measured levels of 4d and 5d metals on a site (21 in Si or Ge), this method was 0.18 eV off on average, or 14% of the gap (35% at worst), and mostly too high, where guessing mid-gap is 26% off. Any that it didn't find in the gap (5) count as at its edge. That passed our mark. The tests of the method as it's run here weren't blind: the calculation, and our rules for which values count, were refined after results on those cases had been seen, though nothing was fitted to them. Formation energies were checked only for 8 interstitial 3d metals in Si, and were 0.43 eV (16%) from measured ones on average, and mostly too low.", "formation_energies": "They are VASP's, all lowered by 0.06 eV, which is our DFT code's difference from it on single points at a charge of 0, each with its own elements. That is because VASP's PAW files here are lighter."}, "values": {"host_band_gap_in_HSE06_eV": 3.33, "stable_charges": [2, 1, 0], "further_charges_may_be_stable": true, "transition_levels": [{"charges": "+2/+1", "above_valence_band_eV": 0.81, "below_conduction_band_eV": 2.52}, {"charges": "+1/0", "above_valence_band_eV": 0.91, "below_conduction_band_eV": 2.42}], "formation_energy_with_fermi_level_at_valence_band_top_eV": {"+2": -1.72, "+1": -0.92, "0": 0.0}, "formation_energy_with_fermi_level_in_mid_gap_eV": 0.0, "growth_for_these_energies": {"favours_the_defect": "most", "chemical_potentials_from_elements_at_0_K_eV": {"Pt": -0.32, "Ti": -8.87}, "in_equilibrium_with": ["O₂ gas at 1000 K and 1 bar", "solid SrPt₂O₄ (structure by analogy)", "solid Sr₄Ti₃O₁₀ from the Materials Project"]}, "unpaired_electrons": {"+2": 2, "+1": 1, "0": 0}}, "bader_charges": {"method": "Bader's partition of r²SCAN's density in our DFT code, on VASP's structures and spins, in units of e. They are usually much smaller than formal charges.", "by_the_cell's_charge": {"+4": {"guest": 2.03, "atom_that_it_replaces": 2.34, "nearest_neighbours": [{"element": "O", "count": 6, "mean_charge": -1.1, "in_the_perfect_crystal": -1.32}]}, "+2": {"guest": 2.01, "atom_that_it_replaces": 2.34, "nearest_neighbours": [{"element": "O", "count": 6, "mean_charge": -1.12, "in_the_perfect_crystal": -1.32}]}, "+1": {"guest": 1.86, "atom_that_it_replaces": 2.34, "nearest_neighbours": [{"element": "O", "count": 6, "mean_charge": -1.17, "in_the_perfect_crystal": -1.32}]}, "0": {"guest": 1.68, "atom_that_it_replaces": 2.34, "nearest_neighbours": [{"element": "O", "count": 6, "mean_charge": -1.21, "in_the_perfect_crystal": -1.32}]}, "−2": {"guest": 1.21, "atom_that_it_replaces": 2.34, "nearest_neighbours": [{"element": "O", "count": 6, "mean_charge": -1.23, "in_the_perfect_crystal": -1.32}]}}}, "second_code": {"method": "Our DFT code repeated the stable states in r²SCAN as single points on VASP's structures and spins, with its own PAW files and its own energies of the elements. It then searched each for a lower electronic state, with the spin free and the atoms held. The structures, the band edges, any change in a larger supercell and any hydrogen-like estimate are taken from the first calculation, so those aren't checked.", "levels_above_valence_band": {"(+2/+1)": {"VASP_eV": 0.81, "dft_eV": 0.84, "difference_as_percent_of_the_gap": 1.1}, "(+1/0)": {"VASP_eV": 0.91, "dft_eV": 0.94, "difference_as_percent_of_the_gap": 1.0}}, "formation_energy_from_the_elements_in_mid_gap": {"VASP_eV": 8.62, "dft_eV": 8.55, "difference_as_percent": -0.7}, "search_by_charge": {"+4": "It found no state more than 0.05 eV lower.", "+2": "It found no state more than 0.05 eV lower.", "+1": "It found no state more than 0.05 eV lower.", "0": "It found no state more than 0.05 eV lower.", "−2": "It found no state more than 0.05 eV lower."}}, "g0w0": {"method": "Our DFT code ran G₀W₀ from r²SCAN, without spin–orbit coupling, on the host's own cell, with a k-mesh of 4×4×4, and on the defect's closed shells, with the supercell's 60 sites and one k-point. A closed shell's quasiparticle gives the level with the atoms held, and our own code corrects that for the cell's size, taking its charge as a point. VASP's energy of the relaxation that follows is added where an electron leaves, and subtracted where one arrives. A level that takes several electrons at once is the mean of its steps. These levels weren't converged in the cell's size or checked against measurements, and a d or f level can depend strongly on the functional from which G₀W₀ starts.", "host's_gap_eV": 3.41, "levels": {"(+1/0)": {"r²SCAN's_level_as_percent_of_HSE06's_gap": 27, "as_percent_of_its_gap": 15, "steps": [{"from_charge": 0, "to_charge": 1, "G₀W₀'s_level_with_the_atoms_held_eV": -0.05}]}}}}, "HSE06": {"method": {"name": "HSE06 supercell at one k-point, with the atoms relaxed from where r²SCAN left them after a search in PBEsol, and corrected for its size", "program": "Our DFT code, after the semilocal runs in VASP 6.6.1, with our own scripts for the search, the relaxations and the size correction", "known_error": "As it's run here, against 33 measured levels of 4d and 5d metals on a site (21 in Si or Ge), this method was 0.12 eV off on average, or 10% of the gap (32% at worst), and mostly too high, where guessing mid-gap is 26% off. Any that it didn't find in the gap (6) count as at its edge. That passed our mark. The tests of the method as it's run here weren't blind: the calculation, and our rules for which values count, were refined after results on those cases had been seen, though nothing was fitted to them."}, "values": {"host_band_gap_eV": 3.33, "stable_charges": null, "transition_levels": [{"charges": "+2/+1", "above_valence_band_eV": null, "below_conduction_band_eV": null}, {"charges": "+1/0", "above_valence_band_eV": null, "below_conduction_band_eV": null}, {"charges": "0/-2", "above_valence_band_eV": null, "below_conduction_band_eV": null}]}}, "DD-RSH-CAM": {"method": {"name": "DD-RSH-CAM supercell at one k-point, with the atoms relaxed from where r²SCAN left them after a search in PBEsol, and corrected for its size", "program": "Our DFT code, after the semilocal runs in VASP 6.6.1, with our own scripts for the search, the relaxations and the size correction", "known_error": "As it's run here, against 31 measured levels of 4d and 5d metals on a site (21 in Si or Ge), this method was 0.17 eV off on average, or 13% of the gap (32% at worst), and mostly too high, where guessing mid-gap is 25% off. Any that it didn't find in the gap (6) count as at its edge. That passed our mark. It gave no value for 2 more. The tests of the method as it's run here weren't blind: the calculation, and our rules for which values count, were refined after results on those cases had been seen, though nothing was fitted to them."}, "values": {"host_band_gap_eV": 4.27, "stable_charges": null, "transition_levels": [{"charges": "+1/0", "above_valence_band_eV": null, "below_conduction_band_eV": null}, {"charges": "0/-2", "above_valence_band_eV": null, "below_conduction_band_eV": null}]}}}, "formation_energy_from_the_elements_in_mid_gap": {"about": "The guest comes from its element at 0 K, and any atom that it replaces returns to its own, so no compound limits their chemical potentials. The Fermi level is in the middle of HSE06's gap, and each method has its own lowest charge there. The elements have r²SCAN's structures and magnetic orders in each method, but for weak moments and moves worth under 0.05 eV, and any change that r²SCAN found in a larger supercell is added in each. Unless it's noted otherwise, the r²SCAN and rev-vdW-DF2 values are VASP's, shifted by our DFT code's difference from it on single points in r²SCAN. The HSE06 value comes from the same code and supercells as its levels, with no dispersion forces. The rev-vdW-DF2 value comes from single points in VASP on r²SCAN's structures and spins, at each charge within 0.5 eV of the lowest in r²SCAN. HSE06's and rev-vdW-DF2's formation energies haven't been checked against measurements.", "r²SCAN": {"program": "VASP, shifted towards our DFT code", "charge": 0, "energy_eV": 8.55}, "HSE06": {"no_value": "It isn't settled in this method."}, "rev-vdW-DF2": {"program": "VASP, shifted towards our DFT code", "charge": 0, "energy_eV": 8.27}, "agreement": {"on_the_sign": "they agree", "spread_eV": 0.28, "spread_as_percent_of_the_mean_size": 3}}, "explaining_quantities": {"about": "These are for the first supercell, and the charges that came out stable, except those whose energy is only an estimate. Each functional relaxes from the last one's structure, and stops once it's predicted to gain under 8 meV more (16 in r²SCAN, after its first step), so distances may be a few hundredths of an Å off its own minimum, or still the last one's. One k-point can split bonds that should be equal, by as much as 6% for a soft centre in a narrow gap, and so a splitting of that size doesn't show a real distortion. A guest's move off its site may be false too. Orbitals are Kohn–Sham ones at the supercell's one k-point, which misses the band edges, and count from that functional's own valence-band top with no correction for the cell's charge, so they aren't transition levels. The nearest atoms needn't all be bonded.", "host_band_edges_on_r²SCAN's_structure_with_the_mean_potentials_aligned": {"r²SCAN": {"valence_band_top_eV": 0.0, "conduction_band_bottom_eV": 2.24}, "HSE06": {"valence_band_top_eV": -0.7, "conduction_band_bottom_eV": 2.63}}, "r²SCAN": {"moments_and_shares": "within VASP's atomic spheres", "nearest_atoms_of_the_replaced_atom_Å": {"O": [1.95, 1.95, 1.95, 1.95, 1.95, 1.95]}, "by_charge": {"+4": {"is_settled": false, "nearest_atoms_Å": {"O": [1.92, 1.92, 1.94, 1.95, 1.95, 1.96]}, "guest_off_its_site_Å": 0.02, "the_cell's_moment_μB": 2, "moment_on_the_guest_μB": 0.68, "highest_filled_orbital": {"eV": -0.14, "percent_on_the_guest": 38}, "lowest_empty_orbital": {"eV": 0.21, "percent_on_the_guest": 39}}, "+2": {"nearest_atoms_Å": {"O": [1.91, 1.91, 1.94, 1.95, 1.95, 1.95]}, "guest_off_its_site_Å": 0.0, "largest_move_of_a_host_atom_Å": 0.07, "the_cell's_moment_μB": 2, "moment_on_the_guest_μB": 0.66, "highest_filled_orbital": {"eV": -0.06, "percent_on_the_guest": 30}, "lowest_empty_orbital": {"eV": 0.13, "percent_on_the_guest": 38}}, "+1": {"no_atom_moved_in_this_functional": true, "nearest_atoms_Å": {"O": [1.95, 1.95, 1.95, 1.96, 1.98, 1.98]}, "guest_off_its_site_Å": 0.0, "largest_move_of_a_host_atom_Å": 0.05, "the_cell's_moment_μB": 1, "moment_on_the_guest_μB": 0.37, "highest_filled_orbital": {"eV": -0.03, "percent_on_the_guest": 36}, "lowest_empty_orbital": {"eV": 0.24, "percent_on_the_guest": 42}}, "0": {"nearest_atoms_Å": {"O": [1.98, 1.99, 1.99, 1.99, 1.99, 1.99]}, "guest_off_its_site_Å": 0.01, "largest_move_of_a_host_atom_Å": 0.04, "the_cell's_moment_μB": 0, "highest_filled_orbital": {"eV": 0.08, "percent_on_the_guest": 42}, "lowest_empty_orbital": {"eV": 2.74, "percent_on_the_guest": 1}}, "-2": {"is_settled": false, "nearest_atoms_Å": {"O": [2.02, 2.02, 2.03, 2.03, 2.22, 2.22]}, "guest_off_its_site_Å": 0.0, "largest_move_of_a_host_atom_Å": 0.5, "the_cell's_moment_μB": 0, "highest_filled_orbital": {"eV": 2.51, "percent_on_the_guest": 40}, "lowest_empty_orbital": {"eV": 2.83, "percent_on_the_guest": 4}}}}, "HSE06": {"moments_and_shares": "Hirshfeld's and Voronoi's, in our DFT code", "nearest_atoms_of_the_replaced_atom_Å": {"O": [1.95, 1.95, 1.95, 1.95, 1.95, 1.95]}, "by_charge": {"+4": {"is_settled": false, "nearest_atoms_Å": {"O": [1.86, 1.87, 1.93, 1.93, 1.95, 1.97]}, "guest_off_its_site_Å": 0.01, "largest_move_of_a_host_atom_Å": 1.2, "the_cell's_moment_μB": 2, "moment_on_the_guest_μB": 0.8, "highest_filled_orbital": {"eV": -0.24, "percent_on_the_guest": 0}, "lowest_empty_orbital": {"eV": 1.1, "percent_on_the_guest": 36}}, "+2": {"is_settled": false, "nearest_atoms_Å": {"O": [1.86, 1.87, 1.93, 1.94, 1.94, 1.94]}, "guest_off_its_site_Å": 0.01, "largest_move_of_a_host_atom_Å": 0.12, "the_cell's_moment_μB": 2, "moment_on_the_guest_μB": 0.79, "highest_filled_orbital": {"eV": -0.12, "percent_on_the_guest": 1}, "lowest_empty_orbital": {"eV": 1.07, "percent_on_the_guest": 36}}, "+1": {"is_settled": false, "nearest_atoms_Å": {"O": [1.94, 1.94, 1.94, 1.94, 1.98, 1.98]}, "guest_off_its_site_Å": 0.01, "largest_move_of_a_host_atom_Å": 0.07, "the_cell's_moment_μB": 1, "moment_on_the_guest_μB": 0.43, "highest_filled_orbital": {"eV": -0.1, "percent_on_the_guest": 25}, "lowest_empty_orbital": {"eV": 1.22, "percent_on_the_guest": 39}}, "0": {"is_settled": false, "nearest_atoms_Å": {"O": [1.98, 1.98, 1.98, 1.98, 1.98, 1.98]}, "guest_off_its_site_Å": 0.0, "largest_move_of_a_host_atom_Å": 0.03, "the_cell's_moment_μB": 0, "highest_filled_orbital": {"eV": 0.04, "percent_on_the_guest": 32}, "lowest_empty_orbital": {"eV": 3.87, "percent_on_the_guest": 0}}, "-2": {"is_settled": false, "nearest_atoms_Å": {"O": [2.02, 2.02, 2.03, 2.03, 2.38, 2.38]}, "guest_off_its_site_Å": 0.0, "largest_move_of_a_host_atom_Å": 0.62, "the_cell's_moment_μB": 0, "highest_filled_orbital": {"eV": 2.24, "percent_on_the_guest": 54}, "lowest_empty_orbital": {"eV": 3.91, "percent_on_the_guest": 1}}}}, "DD-RSH-CAM": {"moments_and_shares": "Hirshfeld's and Voronoi's, in our DFT code", "nearest_atoms_of_the_replaced_atom_Å": {"O": [1.95, 1.95, 1.95, 1.95, 1.95, 1.95]}, "by_charge": {"+4": {"is_settled": false, "nearest_atoms_Å": {"O": [1.9, 1.9, 1.94, 1.95, 1.96, 1.98]}, "guest_off_its_site_Å": 0.02, "largest_move_of_a_host_atom_Å": 1.21, "the_cell's_moment_μB": 2, "moment_on_the_guest_μB": 0.39, "highest_filled_orbital": {"eV": -0.28, "percent_on_the_guest": 6}, "lowest_empty_orbital": {"eV": 2.19, "percent_on_the_guest": 16}}, "+1": {"is_settled": false, "nearest_atoms_Å": {"O": [1.93, 1.93, 1.94, 1.94, 1.98, 1.98]}, "guest_off_its_site_Å": 0.0, "largest_move_of_a_host_atom_Å": 0.07, "the_cell's_moment_μB": 1, "moment_on_the_guest_μB": 0.46, "highest_filled_orbital": {"eV": -0.14, "percent_on_the_guest": 8}, "lowest_empty_orbital": {"eV": 1.98, "percent_on_the_guest": 40}}, "0": {"is_settled": false, "nearest_atoms_Å": {"O": [1.98, 1.98, 1.98, 1.98, 1.98, 1.98]}, "guest_off_its_site_Å": 0.0, "largest_move_of_a_host_atom_Å": 0.03, "the_cell's_moment_μB": 0, "highest_filled_orbital": {"eV": -0.06, "percent_on_the_guest": 30}, "lowest_empty_orbital": {"eV": 4.82, "percent_on_the_guest": 0}}, "-2": {"is_settled": false, "nearest_atoms_Å": {"O": [2.03, 2.03, 2.03, 2.03, 2.39, 2.39]}, "guest_off_its_site_Å": 0.0, "largest_move_of_a_host_atom_Å": 0.61, "the_cell's_moment_μB": 0, "highest_filled_orbital": {"eV": 2.23, "percent_on_the_guest": 56}, "lowest_empty_orbital": {"eV": 4.86, "percent_on_the_guest": 0}}}}}, "structure": {"host": {"relaxed_in": "r²SCAN", "relaxed_by": "our DFT code", "cell": {"a": 3.907}, "sites": [["Sr", "1a", 0, 0, 0], ["Ti", "1b", 0.5, 0.5, 0.5], ["O", "3c", 0, 0.5, 0.5]], "starting_structure": "a measured one from the Crystallography Open Database"}, "defect_in_r²SCAN": {"supercell_vectors_Å": [[3.907, 7.813, 3.907], [3.907, 3.907, -7.813], [-3.907, 7.813, -3.907]], "the_16_nearest_atoms_from_the_guest_by_charge_Å": {"+4, not settled": [["O", 0.0, 0.04, -1.92], ["O", -0.03, -0.01, 1.92], ["O", 0.02, -1.93, -0.03], ["O", 1.95, 0.03, 0.04], ["O", 0.06, 1.95, 0.02], ["O", -1.96, -0.09, -0.02], ["Sr", 1.95, -1.95, -1.91], ["Sr", 1.97, -1.94, 1.91], ["Sr", 1.93, 2.01, -1.92], ["Sr", -1.94, -1.96, -1.97], ["Sr", -2.02, -1.93, 1.93], ["Sr", 2.01, 1.96, 1.96], ["Sr", -1.95, 1.92, 2.07], ["Sr", -1.94, 1.92, -2.09], ["Ti", -3.91, -0.11, -0.01], ["Ti", 0.12, 3.91, -0.01]], "+2": [["O", 1.91, 0.0, 0.0], ["O", -1.91, -0.01, 0.0], ["O", -0.01, 1.94, -0.01], ["O", 0.0, -0.01, -1.95], ["O", 0.0, 0.01, 1.95], ["O", 0.01, -1.95, 0.01], ["Sr", 1.95, 1.96, 1.97], ["Sr", -1.95, 1.97, -1.97], ["Sr", 1.95, -1.97, 1.97], ["Sr", 1.96, 1.96, -1.98], ["Sr", -1.96, -1.96, -1.97], ["Sr", 1.96, -1.97, -1.97], ["Sr", -1.96, 1.96, 1.97], ["Sr", -1.96, -1.96, 1.98], ["Ti", -0.01, 3.96, -0.01], ["Ti", 0.01, -3.96, 0.01]], "+1": [["O", 1.95, 0.03, 0.01], ["O", -1.95, -0.02, -0.01], ["O", 0.0, 0.02, 1.95], ["O", 0.0, -0.01, -1.95], ["O", 0.01, -1.98, 0.0], ["O", -0.02, 1.98, -0.01], ["Sr", 1.96, -1.96, 1.96], ["Sr", 1.96, -1.96, -1.96], ["Sr", -1.96, -1.96, -1.96], ["Sr", 1.96, 1.96, 1.96], ["Sr", -1.96, 1.96, 1.96], ["Sr", -1.96, -1.96, 1.96], ["Sr", 1.96, 1.96, -1.96], ["Sr", -1.96, 1.97, -1.96], ["Ti", 0.01, -3.92, 0.01], ["Ti", -0.01, 3.92, -0.01]], "0": [["O", 0.0, 1.98, 0.01], ["O", 0.02, -0.02, -1.99], ["O", -1.99, -0.03, 0.01], ["O", 0.01, -1.99, 0.0], ["O", -0.01, 0.0, 1.99], ["O", 1.99, 0.01, 0.0], ["Sr", -1.96, 1.94, -1.95], ["Sr", 1.96, 1.94, -1.96], ["Sr", -1.95, 1.94, 1.96], ["Sr", -1.95, -1.96, -1.95], ["Sr", 1.96, 1.94, 1.96], ["Sr", 1.96, -1.96, -1.96], ["Sr", -1.96, -1.96, 1.97], ["Sr", 1.96, -1.96, 1.96], ["Ti", 0.0, 3.91, 0.0], ["Ti", 0.0, -0.01, -3.92]], "-2, not settled": [["O", 2.01, -0.21, -0.03], ["O", -2.01, 0.22, 0.04], ["O", -0.02, 0.27, -2.01], ["O", 0.01, -0.27, 2.02], ["O", -0.24, -2.17, -0.38], ["O", 0.24, 2.18, 0.38], ["Sr", 1.93, -1.97, -1.92], ["Sr", 1.93, 1.96, -1.93], ["Sr", -1.93, 1.97, 1.93], ["Sr", -1.94, -1.96, 1.95], ["Sr", 1.96, -1.95, 1.96], ["Sr", -1.97, 1.96, -1.96], ["Sr", -2.0, -1.94, -2.0], ["Sr", 2.0, 1.94, 2.01], ["Ti", 0.0, 0.0, -3.9], ["Ti", 3.91, -0.02, 0.0]]}}}, "notes": {"on all the methods": ["The perfect crystal gains by a distortion that a defect or a carrier set off in another calculation, so it is probably unstable at 0 K. These numbers count from the undistorted form, and a state whose cell has taken up that distortion comes out too low.", "Charges from +4 to −2 were calculated, in a supercell of 60 atoms whose images lie 9.6 Å apart. There, at one mean-value k-point, away from Γ, VASP relaxed 90 defect structures with PBEsol, and then, with r²SCAN, the best at each charge that the defect held. A relaxation stops, often at its first step in the second functional, once it is predicted to gain under 4 meV more in the first or 8 meV in the second (16 after its first step), and that gain is counted. One that runs out of steps may have up to 50 meV left. The size correction (after Kumagai and Oba) uses a static permittivity taken as over 200. In our DFT code's perturbation theory with r²SCAN a polar vibration is imaginary, at 91i cm⁻¹, so the crystal has no static permittivity of its own, and that vibration is taken as real and very soft. Of the structures in PBEsol, 60 began from random distortions, at charges of +4, +2, +1, 0 and −2, and 13 of these came to no usable end. Where PBEsol left other forms near the best there, the lowest few were relaxed in r²SCAN too. Last, at +4, three in PBEsol began with two of the host's O atoms joined, which led to a lower state at a charge of +4. That stage, with its finds carried to nearby charges, lowered the first supercell's own state by 1.18 eV at +4. Afterwards the best structure was relaxed again in r²SCAN with another net moment: 2 μB at +2. Such starting structures were picked by the spins that a hybrid or a second code had found in a first pass, by close d orbitals, or by the next charge's new spin. That gave a lower state, in the first supercell by 0.32 eV at +2 (from 0 to 2 μB).", "With r²SCAN, VASP also ran the states that are stable or nearly so in a larger supercell, of 130 atoms whose images lie 12.4 Å apart, but at a charge of −2, a carrier that was held in the first cell didn't stay localised there by our test, which can be too strict. So they all keep the first cell's energies, of which that state's is less sure than usual.", "No charge more positive than +4 was calculated, though it may reach one, so a level may be missing, and the formation energy too high.", "An electron that might trap itself beside it wasn't sought.", "Only the nearest neighbours are listed, so longer bonds may be left out.", "Every value leaves out spin–orbit coupling, which in r²SCAN narrows the host's gap by 0.02 eV (1%). It is strong in the 5d shell of Pt, so any level or spin that involves that shell is less sure.", "The host was relaxed with its symmetry kept. On a coarser k-mesh that both codes took, VASP's gap with the supercell's PAW files differs from our DFT code's in HSE06 by −0.077 eV (−2.3%), and in DD-RSH-CAM by −0.089 eV (−2.1%). The conduction-band bottom is set by our DFT code's gap, so depths below it from VASP's cells would change by as much against VASP's own.", "DD-RSH-CAM's share of exact exchange comes from the electronic permittivity in r²SCAN, and wasn't made self-consistent. Fitted to the screening in the random-phase approximation on r²SCAN's bands, its inverse range is 1.43 Å⁻¹.", "The search can still miss a lower structure. In 91 settled defects of a random sample, twelve further random starting structures at each charge that they held lowered the least energy at some Fermi level by over 0.1 eV in 11, in r²SCAN's first supercell. The median of those falls was 0.4 eV (17% of the gap), and the largest 1.9 eV. Counting unstable charges too, 27 of 424 states fell by over 0.1 eV. This record's values include no such further random structures.", "To scale any error here, 0.1 eV is 3% of this crystal's gap in HSE06. The tests and other runs of ours that the methods' notes cite mostly used earlier builds of the programs."], "on r²SCAN": ["Aligned by the mean electrostatic potential, HSE06's valence-band top lies 0.70 eV below r²SCAN's, and its conduction-band bottom 0.39 eV above r²SCAN's, whose gap is 2.24 eV with the supercell's settings. Unless it is said below, a deep level stays put while those edges move, so its depth changes by that edge's shift.", "At a charge of 0, it has 6 O at 1.99 Å, where Ti had 6 O at 1.95 Å. At a charge of +1, with one unpaired electron and 37% of the atoms' spin on one Pt, it has 6 O at 1.95 to 1.98 Å, where Ti had 6 O at 1.95 Å. At a charge of +2, with two unpaired electrons and 34% of the atoms' spin on one Pt, it has 6 O at 1.91 to 1.95 Å, where Ti had 6 O at 1.95 Å. At a charge of −2, it has 6 O at 2.02 to 2.22 Å, where Ti had 6 O at 1.95 Å. At a charge of +4, with two unpaired electrons and 35% of the atoms' spin on one Pt, it has 6 O at 1.92 to 1.96 Å, where Ti had 6 O at 1.95 Å, and two O have formed a bond of 1.52 Å.", "Of that relaxation, 0.33 eV is the correction for the cell's size, mostly for the ions' polarisation beyond it. The motion and its forces are only those within the cell. By the forces that set off that motion, the phonons' mean energy is 82 meV, and so the Huang–Rhys factor is 6.9. That makes the band 0.51 eV wide at half its height in the cold, and 0.53 eV at 300 K. The two states' parabolas cross 1.5 eV up, which is the classical barrier to capture without light. Any error in HSE06's gap passes into these energies. Stiff modes rule the phonons' mean energy, so the Huang–Rhys factor is a lower bound. This isn't the light of a transition within Pt's own d or f shells, which wasn't calculated. In our tests of an earlier version of this method in GaN, emission peaks were 0.15 to 0.9 eV too low, or 4 to 26% of its gap.", "Where Pt has a partly filled d or f shell, its levels are less sure, since r²SCAN misplaces such a shell.", "These further numbers aren't settled. A state at a charge of +3 isn't counted, since some of the charge is in a band. If it is counted, then by r²SCAN's own states, at +4, +3, +2, +1, 0 and −2, the metastable (+4/+3) lies 0.66 eV above the valence-band top. A carrier in a wide orbital is counted from its band edge there, and moves with it from r²SCAN to HSE06. The energy of so spread a hole depends on the cell. At its one k-point, the perfect crystal's highest filled level lies 0.16 eV below the valence-band top. With a calculated band mass of 1.6 free-electron masses, a hydrogen-like model would bind the hole at a charge of −1 by under 0.01 eV.", "At a charge of +4, but for the move of the valence-band top to HSE06's, holes are bound hardly more deeply than in the perfect crystal, if at all, and may lie on the host. So that charge isn't counted. At a charge of −2, but for the move of the conduction-band bottom to HSE06's, electrons are bound hardly more deeply than in the perfect crystal, if at all, and may lie on the host. So that charge isn't counted. Whether a charge more positive than +2 is stable isn't known, since that turns on an energy that this method can't give. Whether a charge more negative than 0 is stable isn't known, since that turns on an energy that this method can't give.", "These numbers aren't settled, and are only for information. With the Fermi level at the valence-band top, the formation energy came out at −2.27 eV at a charge of +4 and 6.60 eV at −2. Counted from the valence-band top, the runs put the level (+4/+2) at 0.28 eV and the level (0/−2) at 3.30 eV.", "O₂ is taken as no richer than at 1000 K and 1 bar, and all else is at 0 K. With the Fermi level less than 0.92 eV above the valence-band top its energy is below zero, so it would form until it had pushed the Fermi level back.", "The charge +1 is stable by only 0.05 eV, which is within this method's error, so it may not be stable at all. In such a compound of Ti, HSE06's gap may be too wide as well as too narrow, and the levels' depths err with it. The edges' error also passes into the formation energies of charged states, and of those with a shallow or localised carrier.", "The chemical potentials rest on energies at 0 K in r²SCAN, by our DFT code, of the elements, the host and any competing phases, each relaxed within its symmetry and searched for lower magnetic states in small cells. Those phases were picked from lists of known and predicted crystals by earlier calculations and learned potentials' estimates, so one may have been missed. Unmeasured cells that seem to be only the host with a little of the guest weren't counted.", "The potentials depend on a compound of which our lists have no measured structure. If it isn't really so stable, the defect would usually cost less."], "on HSE06": ["Our DFT code then relaxed the perfect cell and seven of the defect's structures in HSE06, on the same lattice. The perfect cell's atoms hardly moved. The valence-band top is the perfect cell's highest level, moved by HSE06's step from its k-point to the true top, and the gap of 3.3 eV is HSE06's by our DFT code.", "The study in r²SCAN has these doubts. At a charge of +4, but for the move of the valence-band top to HSE06's, holes are bound hardly more deeply than in the perfect crystal, if at all, and may lie on the host. So that charge isn't counted. At a charge of −2, but for the move of the conduction-band bottom to HSE06's, electrons are bound hardly more deeply than in the perfect crystal, if at all, and may lie on the host. So that charge isn't counted. Whether a charge more positive than +2 is stable isn't known, since that turns on an energy that this method can't give. Whether a charge more negative than 0 is stable isn't known, since that turns on an energy that this method can't give. The hybrid started only from its structures, so a level beside a charge of +4 and −2 isn't settled here either.", "At a charge of +4, some of the holes are in a bond between the host's own O atoms. In HSE06 the lowest such bond that we found in the perfect crystal, calculated likewise, has its own level (+2/0) 0.53 eV above the valence-band top. The defect's state in HSE06 lies 0.06 eV higher than it would with such holes in such bonds far away (by that bond's energy in the first supercell), so they are taken as the host's, and that method counts no charge from +4 up. Whether a charge more positive than +2 is stable isn't known.", "At each structure's end our DFT code searched for a lower electronic state, with the net spin free. The atoms were held in that search, so it can miss a state that is lower only once they have moved. For the states that count it found none more than 0.03 eV lower.", "As the Fermi level rises through the gap, the defect's charge seems to go from +4 to +2, then +1, then 0, then −2. (+4/+2) isn't settled: at a charge of +3, a further electron may well be held like the one before it, but this method can't show by how much. Whatever that state's energy, the charges +4 and +2 cross 0.47 eV above the valence-band top and 2.86 eV below the conduction-band bottom. The charge of +2 may not be stable at all, since the state at a charge of +3 may lie lower. (+2/+1) isn't settled, and came out 0.48 eV above the valence-band top and 2.85 eV below the conduction-band bottom. (+1/0) isn't settled, and came out 0.67 eV above the valence-band top and 2.66 eV below the conduction-band bottom. (0/−2) isn't settled: at a charge of −1, its hole might trap itself in so polar a crystal, and no distortion that would trap it was calculated. Whatever that state's energy, the charges 0 and −2 cross 3.24 eV above the valence-band top and 0.09 eV below the conduction-band bottom. The charge of 0 may not be stable at all, since the state at a charge of −1 may lie lower.", "Counting from the valence-band top, the study from r²SCAN's energies, in the same gap, has (+4/+2) unsettled at 0.27 eV; (+2/+1) at 0.81 eV; (+1/0) at 0.91 eV; (0/−2) unsettled at 3.30 eV. Not all of that study's levels are settled.", "At a charge of 0, it has 6 O at 1.98 Å, where Ti had 6 O at 1.95 Å. At a charge of +1, with one unpaired electron and 41% of the atoms' spin on one Pt, it has 6 O at 1.94 to 1.98 Å, where Ti had 6 O at 1.95 Å. At a charge of +2, with two unpaired electrons and 71% of the atoms' spin on one Pt and two O, it has 6 O at 1.86 to 1.94 Å, where Ti had 6 O at 1.95 Å. At a charge of −2, it has 6 O at 2.02 to 2.38 Å, where Ti had 6 O at 1.95 Å. At a charge of +4, with two unpaired electrons and 73% of the atoms' spin on one Pt and two O, it has 6 O at 1.86 to 1.97 Å, where Ti had 6 O at 1.95 Å, and one O atom has moved 1.2 Å off its site, and two O have formed a bond of 1.45 Å.", "The defect's own relaxation in HSE06 gained 0.27 eV at +4, 0.09 eV at +2, 0.04 eV at +1, 0.01 eV at 0 and 0.39 eV at −2.", "The following capture's numbers are only for information, and aren't settled, since its level isn't. At a charge of +1 the defect can capture an electron from the conduction-band bottom, which frees 2.66 eV. The atoms then move, by 1.1 amu^½ Å in mass-weighted distance, and give 0.69 eV to phonons, so the emission peaks at 1.97 eV. Of that relaxation, 0.35 eV is the correction for the cell's size, mostly for the ions' polarisation beyond it. The motion and its forces are only those within the cell. By the forces that set off that motion, the phonons' mean energy is 82 meV, and so the Huang–Rhys factor is 8.5. That makes the band 0.56 eV wide at half its height in the cold, and 0.59 eV at 300 K. The two states' parabolas cross 1.4 eV up, which is the classical barrier to capture without light. Any error in HSE06's gap passes into these energies.", "Where Pt has a partly filled d or f shell, its levels are less sure, since its starting structures and spins come from semilocal functionals, and a hybrid too can misplace such a shell.", "In such a compound of Ti, HSE06's gap may be too wide as well as too narrow, and the levels' depths err with it.", "The search can miss holes that are trapped on separate anions, and the hybrid was given a further start for them only where its notes say so, on one choice of atoms. So a state with several holes may lie lower than any here, by some tenths of an eV or more, which would move or add levels on the valence band's side."], "on DD-RSH-CAM": ["Our DFT code then relaxed the perfect cell and seven of the defect's structures in DD-RSH-CAM, on the same lattice. The perfect cell's atoms hardly moved. The valence-band top is the perfect cell's highest level, moved by DD-RSH-CAM's step from its k-point to the true top, and the gap of 4.3 eV is DD-RSH-CAM's by our DFT code. DD-RSH-CAM's share of exact exchange falls from 100% at short range to 18% at long range, which is the inverse of the crystal's electronic permittivity, and is half way between at 0.3 Å. Where a band edge is made of d levels whose shell isn't full, DD-RSH-CAM's gap can be far too wide: by 1 to 3 eV in the monoxides from MnO to NiO (Liu et al., 2020, J. Phys.: Condens. Matter 32, 015502). In our tests it is 0.7 eV too wide in TiO₂, whose shell is empty, and in LiCoO₂, whose cobalt has no moment, it is 6.5 eV where HSE06 gives 4.2.", "The study in r²SCAN has these doubts. At a charge of +4, but for the move of the valence-band top to HSE06's, holes are bound hardly more deeply than in the perfect crystal, if at all, and may lie on the host. So that charge isn't counted. At a charge of −2, but for the move of the conduction-band bottom to HSE06's, electrons are bound hardly more deeply than in the perfect crystal, if at all, and may lie on the host. So that charge isn't counted. Whether a charge more positive than +2 is stable isn't known, since that turns on an energy that this method can't give. Whether a charge more negative than 0 is stable isn't known, since that turns on an energy that this method can't give. The hybrid started only from its structures, so a level beside a charge of +4 and −2 isn't settled here either.", "At a charge of +4, some of the holes are in a bond between the host's own O atoms. In DD-RSH-CAM the lowest such bond that we found in the perfect crystal, calculated likewise, has its own level (+2/0) 1.04 eV above the valence-band top. The defect's state in DD-RSH-CAM lies 0.09 eV higher than it would with such holes in such bonds far away (by that bond's energy in the first supercell), so they are taken as the host's, and that method counts no charge from +4 up. Whether a charge more positive than +1 is stable isn't known.", "At each structure's end our DFT code searched for a lower electronic state, with the net spin free. The atoms were held in that search, so it can miss a state that is lower only once they have moved. For the states that count it found none more than 0.03 eV lower.", "As the Fermi level rises through the gap, the defect's charge seems to go from +4 to +1, then 0, then −2. (+4/+1) isn't settled: at a charge of +3, a further electron may well be held like the one before it, but this method can't show by how much. Whatever that state's energy, the charges +4 and +2 cross 0.97 eV above the valence-band top and 3.30 eV below the conduction-band bottom. The charge of +1 may not be stable at all, since the state at a charge of +3 may lie lower. (+1/0) isn't settled, and came out 0.96 eV above the valence-band top and 3.31 eV below the conduction-band bottom. (0/−2) isn't settled: at a charge of −1, its hole might trap itself in so polar a crystal, and no distortion that would trap it was calculated. Whatever that state's energy, the charges 0 and −2 cross 3.66 eV above the valence-band top and 0.60 eV below the conduction-band bottom. The charge of 0 may not be stable at all, since the state at a charge of −1 may lie lower.", "Counting from the valence-band top, the study from r²SCAN's energies, in HSE06's gap of 3.3 eV, has (+4/+2) unsettled at 0.27 eV; (+2/+1) at 0.81 eV; (+1/0) at 0.91 eV; (0/−2) unsettled at 3.30 eV. Not all of that study's levels are settled.", "At a charge of 0, it has 6 O at 1.98 Å, where Ti had 6 O at 1.95 Å. At a charge of +1, with one unpaired electron and 42% of the atoms' spin on one Pt, it has 6 O at 1.93 to 1.98 Å, where Ti had 6 O at 1.95 Å. At a charge of −2, it has 6 O at 2.03 to 2.39 Å, where Ti had 6 O at 1.95 Å. At a charge of +4, with two unpaired electrons and 82% of the atoms' spin on two O and one Pt, it has 6 O at 1.90 to 1.98 Å, where Ti had 6 O at 1.95 Å, and one O atom has moved 1.2 Å off its site, and two O have formed a bond of 1.45 Å.", "The defect's own relaxation in DD-RSH-CAM gained 0.49 eV at +4, 0.17 eV at +2, 0.07 eV at +1, 0.01 eV at 0 and 0.60 eV at −2.", "The following capture's numbers are only for information, and aren't settled, since its level isn't. At a charge of +1 the defect can capture an electron from the conduction-band bottom, which frees 3.31 eV. The atoms then move, by 1.1 amu^½ Å in mass-weighted distance, and give 0.81 eV to phonons, so the emission peaks at 2.50 eV. Of that relaxation, 0.37 eV is the correction for the cell's size, mostly for the ions' polarisation beyond it. The motion and its forces are only those within the cell. By the forces that set off that motion, the phonons' mean energy is 86 meV, and so the Huang–Rhys factor is 9.4. That makes the band 0.62 eV wide at half its height in the cold, and 0.64 eV at 300 K. The two states' parabolas cross 1.9 eV up, which is the classical barrier to capture without light. Any error in DD-RSH-CAM's gap passes into these energies.", "Where Pt has a partly filled d or f shell, its levels are less sure, since its starting structures and spins come from semilocal functionals, and a hybrid too can misplace such a shell.", "These further numbers aren't settled. By DD-RSH-CAM's own states, at +4, +2, +1, 0 and −2, (+4/+1) lies 0.90 eV above the valence-band top.", "The search can miss holes that are trapped on separate anions, and the hybrid was given a further start for them only where its notes say so, on one choice of atoms. So a state with several holes may lie lower than any here, by some tenths of an eV or more, which would move or add levels on the valence band's side."]}, "run_times": ["HSE06 single point, with a search for lower states, in our DFT code, 2 runs (60 atoms): 106 to 207 s each on 8 vCPUs (AMD EPYC).", "HSE06 relaxation, with a search for lower states, in our DFT code, 8 runs (60 atoms): 83 to 9,257 s each on 8 vCPUs (AMD EPYC, Intel Xeon).", "HSE06 band edges of the host in our DFT code (5 atoms): 6 s on 16 vCPUs (AMD EPYC).", "DD-RSH-CAM single point, with a search for lower states, in our DFT code, 2 runs (60 atoms): 144 to 386 s each on 8 vCPUs (AMD EPYC).", "DD-RSH-CAM relaxation, with a search for lower states, in our DFT code, 9 runs (60 atoms): 120 to 6,666 s each on 8 vCPUs (AMD EPYC, Intel Xeon).", "DD-RSH-CAM band edges of the host in our DFT code (5 atoms): 7 s on 16 vCPUs (AMD EPYC).", "HSE06 single point of a reference in our DFT code, 2 runs (1 to 2 atoms): 17 to 37 s each on 8 vCPUs (AMD EPYC).", "r²SCAN single point, with a search for lower states, in our DFT code, 6 runs (60 atoms): 40 to 109 s each on 8 vCPUs (AMD EPYC, Intel Xeon).", "r²SCAN single point of a reference in our DFT code, 2 runs (1 to 2 atoms): 3 to 24 s each on 8 vCPUs (AMD EPYC, Intel Xeon).", "G₀W₀ of the host in our DFT code (5 atoms): 18 s on 16 vCPUs (Intel Xeon).", "G₀W₀ of a doped supercell in our DFT code (60 atoms): 62 s on 16 vCPUs (Intel Xeon)."]}